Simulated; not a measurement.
{"formula": "K2HBr", "space_group": "Pnma", "property": "relaxed structure and formation energy", "method": {"name": "r²SCAN+rVV10", "program": "dft"}, "notes": ["A learned potential took the relaxation's first steps, and DFT finished it. No distortion of lower symmetry was looked for, except any that an order of spins or orbitals brings, so the crystal may be unstable against one.", "The hull is built from a list of measured and predicted phases of these elements, in the same method. Most of those were relaxed by a learned potential and then loosely by DFT, which in a few left the potential's cell as it was.", "The formation energy leaves out zero-point energy, which matters with so much hydrogen.", "A label such as K1 counts that element's sites, in the structure's order.", "The formation energy is relative to bcc K, H₂ molecules and solid Br₂.", "Our list of phases has no other structure of this formula, so none was compared.", "The gap in r²SCAN+rVV10 is typically 20 to 30% too narrow, by our tests."], "structure": {"cell": {"a": 7.403, "b": 4.379, "c": 14.198}, "sites": [["K", "4c", 0.1499, 0.25, 0.2473], ["K", "4c", 0.2116, 0.25, 0.5158], ["H", "4c", 0.4119, 0.25, 0.1093], ["Br", "4c", 0.1006, 0.25, 0.8648]], "relaxed_in": "r²SCAN+rVV10", "before_relaxation": {"source": "a calculated one from the Alexandria database", "space_group": "Pnma", "cell": {"a": 7.52, "b": 4.466, "c": 14.37}, "sites": [["K", "4c", 0.1469, 0.25, 0.2474], ["K", "4c", 0.209, 0.25, 0.5176], ["H", "4c", 0.4106, 0.25, 0.109], ["Br", "4c", 0.1021, 0.25, 0.8638]]}}, "values": {"formation_energy_eV_per_atom": -1.125, "energy_above_hull_meV_per_atom": 19, "cohesive_energy_eV_per_atom": 2.54, "band_gap_eV": 4.05, "gap_is_direct": false, "least_direct_gap_eV": 4.21, "density_g_per_cm3": 2.3, "volume_Å3_per_atom": 28.76, "magnetic_order": "none", "dimensions_of_bonding": 3, "is_polar": false, "nearest_neighbours_Å": {"K–H": 2.69, "K–Br": 3.28}, "neighbours": {"K1": "2 H at 2.69 and 2.76 Å (176° apart) and 4 Br (2 at 3.28 and 2 at 3.31 Å) [KH₂Br₄ octahedron, angles 83 to 97°]", "K2": "3 H (2 at 2.72 and 1 at 2.84 Å) and 3 Br (1 at 3.34 and 2 at 3.36 Å) [KH₃Br₃ octahedron, angles 81 to 107°]", "H": "5 K at 2.69 to 2.84 Å", "Br": "7 K at 3.28 to 3.36 Å"}, "shortest_distances_of_other_pairs_Å": {"K–K": 3.7}, "lowest_mixture_of_other_formulas": [{"formula": "KBr", "space_group": "Fm-3m", "share_of_atoms": 0.5, "formation_energy_eV_per_atom": -1.979, "structure_is_from": "the Materials Project"}, {"formula": "KH", "space_group": "Fm-3m", "share_of_atoms": 0.5, "formation_energy_eV_per_atom": -0.309, "structure_is_from": "the Materials Project"}], "energy_above_that_mixture_meV_per_atom": 19}, "notes_on_the_results": {"notes": ["The relaxed crystal is itself among the listed phases, one from Alexandria.", "No moments survive from a start with parallel spins.", "The band gap is indirect, from a point near k = (0, 0.4, 0) to a point near k = (0.42, 0, 0). The least direct gap lies at a point near k = (0, 0.48, 0). Here k is in the reciprocal axes of the conventional cell."], "on_the_method": {"known_error": "On compounds with a large volume per atom in our tests, it missed measured formation enthalpies by 0.06 eV per atom and volumes by 1.7% on average. Its competing phases and elements may have used any of our builds. Put on one zero, their energies agreed within 0.13 meV per atom in nine of ten, but about one magnetic run in fifty ended in another state."}}, "run_times": {"relaxation_and_ground_state": ["The learned potential PET-MAD, first guess at the structure, which DFT may not use (16 atoms): 12 s on 4 vCPUs (AMD EPYC).", "r²SCAN+rVV10 single point (16 atoms, 24 k-points, spin-polarised): 16 s on 4 vCPUs (Intel Xeon).", "r²SCAN+rVV10 single point (16 atoms, 84 k-points): 4 s on 16 vCPUs (Intel Xeon).", "r²SCAN+rVV10 relaxation (16 atoms, 24 k-points, 4 steps): 7 s on 16 vCPUs (Intel Xeon).", "r²SCAN+rVV10 single point with band energies, 2 runs (16 atoms, 24 k-points): 9 s (bands at 16 k-points) and 14 s (bands at 46 k-points) on 16 vCPUs (Intel Xeon).", "r²SCAN+rVV10 single point with band energies (16 atoms, 24 k-points, bands at 14 k-points): 12 s on 4 vCPUs (Intel Xeon).", "Together these used 12 vCPU-minutes."]}}